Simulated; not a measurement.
{"material": "PdPb₂ with Ni on 4 of 8 Pd sites and Zn on 3 of 16 Pb sites", "family": "alloyed compounds of solder joints and wire bonds", "design": {"compound": "PdPb2", "pad_additive": "Ni", "pad_percent": 50, "solder_additive": "Zn", "solder_percent": 20}, "formula": "Pd4Ni4Pb13Zn3", "started_from": "a measured structure of the plain compound (Havinga et al., Journal of the Less-Common Metals 27, 169, 1972; Crystallography Open Database 1524520)", "space_group_of_that_start": "I4/mcm", "method": "r²SCAN, at 0 K, with the cell and atoms relaxed and without spin–orbit coupling", "check_against_measurements": {"summary": "For plain compounds the change of volume passed its check against diffraction, where differences between two missed by 1.6 percentage points (root mean square, 106 crystals), or 2.1 for those of Fe and Co (19). So did an additive's effect on it in alloys without Fe or Co, missing by 0.8 in 10 series. The heat was compared with calorimetry on 52 crystals, and on 11 additions, whose effects it missed by 3.7 kJ for each mole of atoms, against a bar of 2.5, and the energy above rivals is unchecked.", "properties": {"change of volume": {"bar": "missed, with an error in an additive's effect of 1.01 percentage points in alloys with Fe or Co, the only ones that missed, against a bar of 1 and 1.7 for predicting no change", "least_change_taken_as_resolved": "2.2 percentage points"}, "heat of reaction": {"bar": "missed, with an error in a change of 11 kJ for each mole of atoms, against a bar of 8 and 27 for predicting no change", "least_change_taken_as_resolved": "11.1 kJ/mol of atoms"}}}, "warnings": "The compound is in the lowest of the ordered structures that were tried, which isn't always the one that is known, and it may form only when hot or under pressure. Most measured compounds of Cu, Ni, Fe and Co give out more heat than is calculated, so a positive heat needn't mean that one doesn't form. The rivals are the elements and a list of binary compounds, calculated in the same way, with no solid solutions or ternary compounds. Phonons aren't tested.", "volume_change_on_forming_from_the_solid_elements_percent": -7.16, "heat_of_formation_kJ_per_mole_of_atoms": -3.92, "energy_above_its_rivals_kJ_per_mole_of_atoms": 13.29, "rivals_lowest_mixture_by_shares_of_the_atoms": {"Ni": 0.167, "Pb": 0.458, "PdPb2": 0.125, "PdZn": 0.25}, "largest_move_of_an_atom_on_relaxing_angstrom": 0.55, "largest_strain_of_the_cells_shape_percent": 1.4, "passes_the_test_of_stability": false, "test_of_stability": "On relaxing, no atom moves by over 0.6 Å and the cell's shape strains by at most 12%. The crystal also lies at most 5 kJ for each mole of atoms above its rivals, or, if the compound without additives already lies above its own rivals, at most 5 kJ more than that.", "volume_cubic_angstrom_per_atom": 21.28, "density_g_per_cm3": 11.543, "structure_before_relaxing": {"cell_angstrom": [[8.7781, 0.0, 0.0], [-3.6884, 7.9656, 0.0], [-3.6884, -3.2522, 7.2715]], "symbols": ["Ni", "Ni", "Pb", "Pb", "Pb", "Pb", "Pd", "Pd", "Pb", "Pb", "Pb", "Pb", "Ni", "Ni", "Pb", "Pb", "Pb", "Pb", "Pd", "Pd", "Zn", "Pb", "Zn", "Zn"], "fractional_positions": [[0.0, 0.125, 0.125], [-0.0, 0.375, 0.375], [0.1636, 0.4136, 0.75], [0.3364, 0.3364, 0.5], [0.3364, 0.25, 0.0864], [0.1636, 0.5, 0.1636], [0.5, 0.375, 0.875], [0.5, 0.625, 0.125], [0.6636, 0.6636, 0.5], [0.8364, 0.5864, 0.25], [0.8364, 0.5, 0.8364], [0.6636, 0.75, 0.9136], [-0.0, 0.625, 0.625], [-0.0, 0.875, 0.875], [0.1636, 0.9136, 0.25], [0.3364, 0.8364, 0.0], [0.3364, 0.75, 0.5864], [0.1636, 0.0, 0.6636], [0.5, 0.875, 0.375], [0.5, 0.125, 0.625], [0.6636, 0.1636, 0.0], [0.8364, 0.0864, 0.75], [0.8364, 0.0, 0.3364], [0.6636, 0.25, 0.4136]]}, "structure_after_relaxing": {"cell_angstrom": [[8.8355, -0.0704, -0.0692], [-3.7764, 8.0136, 0.0327], [-3.7437, -3.2269, 7.2682]], "symbols": ["Ni", "Ni", "Pb", "Pb", "Pb", "Pb", "Pd", "Pd", "Pb", "Pb", "Pb", "Pb", "Ni", "Ni", "Pb", "Pb", "Pb", "Pb", "Pd", "Pd", "Zn", "Pb", "Zn", "Zn"], "fractional_positions": [[-0.02979, 0.14811, 0.1408], [-0.02972, 0.3595, 0.37188], [0.16499, 0.41897, 0.75176], [0.30622, 0.31963, 0.48873], [0.32728, 0.23175, 0.09417], [0.16364, 0.50124, 0.16696], [0.49897, 0.35656, 0.88271], [0.52545, 0.65103, 0.13456], [0.66411, 0.65999, 0.5015], [0.82897, 0.56049, 0.25359], [0.83526, 0.49636, 0.82171], [0.69863, 0.77364, 0.9361], [-0.01817, 0.59481, 0.60859], [0.00026, 0.84774, 0.85527], [0.17024, 0.91361, 0.24127], [0.35283, 0.86214, -0.01396], [0.32962, 0.74265, 0.58642], [0.13509, -0.01554, 0.64266], [0.53215, 0.90517, 0.37988], [0.51055, 0.12489, 0.6339], [0.68344, 0.18484, 0.0077], [0.84832, 0.08493, 0.7749], [0.79627, 0.0278, 0.29573], [0.70556, 0.24984, 0.44321]]}, "additives_sites": "One ordered arrangement, the lowest that the learned potential PET-MAD found on relaxing candidates. It also gave the starting volume.", "run_times": ["search of arrangements with the learned potential PET-MAD (24 atoms): 85 s on 16 vCPUs (Intel Xeon).", "r²SCAN relaxation of the cell (24 atoms): 1,857 s on 16 vCPUs (AMD EPYC).", "r²SCAN relaxation of the cell (24 atoms): 583 s on 60 vCPUs (AMD EPYC).", "r²SCAN bands in the DFT code (24 atoms): 78 s on 60 vCPUs (AMD EPYC)."]}